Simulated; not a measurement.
{"material": "amorphous Si₄₆Al₃₃Ge₂₁ oxide", "family": "silicate glasses and oxynitrides", "design": {"base": "Si", "second": "Al", "second_percent": 33, "third": "Ge", "third_percent": 21, "fourth": null, "fourth_percent": 0, "nitrogen": 0}, "nominal_atomic_percent": {"Al": 11.64, "Ge": 7.41, "O": 64.73, "Si": 16.23}, "method": "One cell of this glass, which learned potentials quenched from the melt and DFT then relaxed. One cell's values scatter about the glass's. Springs kept the hot anions from pairing. So fast a quench leaves more disorder than a real glass has, and the composition may really crystallise or unmix. VASP then calculated the cells in r²SCAN+rVV10 at one k-point, without spin. A cell counts as relaxed if no force is over 0.15 eV/Å. A learned potential proposes how the ions follow a strain or a field, and directions in which it slides are pinned. That can leave one cell's modulus a fifth too high. The moduli are Voigt's averages, an upper bound. Neighbours are counted within 1.32 times the cation's usual distance to its three nearest anions, and their means are over the cations. The mean bond length averages each kind of bond's median. The formation energy is from the elements' crystals and molecules, whose runs had their own cutoff and k-meshes, with no correction. The electrons' responses are plain r²SCAN's. The spectrum is of independent electrons on a finer mesh, with the empty bands raised by HSE06's shift. Tauc's line is fitted where α is 30,000 to 100,000 per cm, and no gap is given where it ends well below the cells' lowest transitions. The index is at 633 nm, from ε∞ in a finite field, with that spectrum's dispersion.", "check_against_measurements": {"summary": "Against measurements on dense films and bulk glasses of oxides and oxynitrides, this method's mean error, and its root-mean-square error in a change, were: density 1% low and 5% (45 cases); Young's modulus 18% low and 21% (29 cases); index 1% high and 3% (34 cases); dielectric constant κ 3% low and 37% (76 cases); Tauc gap 13% low and 23% (31 cases, and 1 with no value). Over amorphous materials of all sorts, they were 1% high and 2% for 50 bond lengths, and 1% high and 13% for 53 coordination numbers. No formation energy or thermal conductivity was compared.", "properties": {"density": {"bar": "met", "least_change_taken_as_resolved": "12%"}, "Young's modulus": {"bar": "missed, with an error in a change of 21% (23% among films), against a bar of 11% and 64% for predicting no change", "least_change_taken_as_resolved": "26%"}, "refractive index": {"bar": "missed, with an error in a change of 4.1% among films, against a bar of 3.5% and 19% for predicting no change", "least_change_taken_as_resolved": "7%"}, "dielectric constant κ": {"bar": "missed, with an error in a change of 37% (45% among films), against a bar of 15% and 90% for predicting no change", "least_change_taken_as_resolved": "45%"}, "Tauc gap": {"bar": "missed, with an error in a change of 23%, against a bar of 9% and 39% for predicting no change", "least_change_taken_as_resolved": "26%"}, "mean bond length": {"bar": "missed, with an error in a change of 2.7% among films, against a bar of 2% and 22% for predicting no change", "least_change_taken_as_resolved": "4%"}, "mean coordination number": {"bar": "missed, with an error in a change of 13% (15% among films), against a bar of 10% and 69% for predicting no change", "least_change_taken_as_resolved": "17%"}}}, "atoms_in_the_cell": {"Al": 10, "Ge": 8, "O": 63, "Si": 16}, "density_g_per_cm3": 2.841, "youngs_modulus_gpa": 61.088, "mean_coordination": 4.118, "mean_bond_length_angstrom": 1.698, "formation_energy_ev_per_atom": -2.671, "bulk_modulus_gpa": 48.374, "shear_modulus_gpa": 23.686, "failures": [], "structure_from_the_learned_potential": {"cubic_cell_side_angstrom": 11.08, "positions_angstrom": {"Al": [[3.466, 5.835, 0.914], [0.229, 3.834, 0.839], [1.499, 10.588, 10.245], [5.287, 4.146, 5.471], [5.221, 7.982, 9.387], [2.039, 8.213, 8.108], [3.481, 9.094, 0.897], [4.915, 1.298, 7.161], [3.876, 1.875, 4.635], [9.201, 9.506, 6.794]], "Ge": [[10.083, 7.608, 9.108], [1.132, 7.158, 10.525], [8.235, 10.749, 2.254], [5.384, 10.681, 3.236], [4.152, 6.789, 6.964], [2.992, 4.313, 3.503], [0.593, 2.348, 3.507], [8.044, 1.166, 8.03]], "O": [[8.932, 6.375, 8.844], [1.083, 1.065, 2.465], [8.447, 9.364, 3.265], [9.294, 6.901, 3.591], [7.879, 10.315, 0.61], [4.198, 0.993, 8.713], [7.566, 4.501, 10.192], [4.614, 5.222, 6.657], [1.035, 5.275, 10.715], [4.773, 6.465, 1.91], [6.347, 6.707, 9.166], [9.344, 0.574, 6.85], [3.684, 7.381, 8.587], [5.677, 9.883, 4.726], [9.677, 0.605, 2.201], [1.903, 10.512, 4.803], [9.824, 3.548, 0.04], [2.264, 9.734, 7.311], [0.704, 6.994, 8.617], [0.029, 3.688, 2.596], [6.925, 4.411, 5.1], [1.596, 2.96, 0.191], [4.554, 3.652, 3.876], [1.628, 8.869, 9.747], [2.235, 2.792, 4.173], [7.345, 4.746, 7.625], [7.211, 7.508, 1.881], [5.247, 8.025, 6.477], [3.553, 4.842, 10.54], [5.169, 9.651, 8.972], [0.167, 9.745, 2.999], [4.204, 0.826, 3.285], [1.893, 7.995, 4.047], [1.927, 1.263, 6.796], [5.102, 9.232, 2.134], [0.377, 10.575, 0.459], [4.591, 2.653, 6.087], [2.618, 9.687, 2.263], [1.157, 0.827, 9.218], [9.816, 9.131, 8.375], [5.674, 0.382, 10.84], [11.044, 2.568, 7.478], [8.714, 2.551, 8.849], [5.009, 8.153, 0.07], [8.913, 3.127, 6.133], [6.966, 7.627, 4.525], [4.004, 0.334, 5.931], [7.735, 1.921, 0.064], [2.496, 4.866, 1.993], [6.824, 0.507, 2.812], [2.096, 3.336, 8.738], [2.545, 7.387, 0.555], [2.424, 7.193, 6.504], [7.823, 11.057, 9.269], [10.528, 7.574, 10.834], [2.796, 5.581, 4.66], [9.039, 5.8, 5.972], [0.302, 6.209, 5.12], [7.514, 9.371, 6.531], [3.306, 10.468, 10.761], [10.763, 1.753, 4.87], [9.975, 8.341, 5.751], [6.631, 1.347, 7.123]], "Si": [[0.061, 10.992, 1.945], [7.288, 0.411, 10.74], [8.004, 7.814, 3.285], [6.396, 8.738, 5.586], [5.659, 7.742, 1.545], [1.789, 6.762, 5.035], [4.592, 10.925, 9.758], [2.193, 4.026, 10.227], [7.505, 5.606, 8.99], [8.488, 3.155, 10.364], [10.086, 2.051, 6.302], [2.488, 10.903, 6.269], [9.893, 6.86, 5.122], [8.073, 4.527, 6.193], [1.676, 9.511, 3.536], [1.337, 1.986, 8.148]]}}, "structure_relaxed_by_dft": {"cubic_cell_side_angstrom": 11.05, "positions_angstrom": {"Al": [[3.481, 5.825, 0.904], [0.239, 3.83, 0.823], [1.486, 10.564, 10.212], [5.275, 4.131, 5.456], [5.202, 7.963, 9.352], [2.026, 8.19, 8.085], [3.468, 9.063, 0.879], [4.906, 1.29, 7.141], [3.859, 1.884, 4.624], [9.191, 9.499, 6.768]], "Ge": [[10.046, 7.593, 9.086], [1.127, 7.142, 10.502], [8.208, 10.739, 2.287], [5.346, 10.653, 3.235], [4.141, 6.757, 6.96], [2.995, 4.304, 3.481], [0.59, 2.341, 3.491], [8.014, 1.148, 8.014]], "O": [[8.912, 6.339, 8.83], [1.096, 1.063, 2.447], [8.417, 9.354, 3.3], [9.292, 6.89, 3.581], [7.856, 10.282, 0.642], [4.195, 1.016, 8.699], [7.519, 4.481, 10.173], [4.599, 5.187, 6.658], [1.038, 5.261, 10.681], [4.768, 6.456, 1.924], [6.324, 6.689, 9.121], [9.327, 0.548, 6.834], [3.661, 7.358, 8.579], [5.6, 9.803, 4.705], [9.65, 0.632, 2.216], [1.885, 10.492, 4.78], [9.806, 3.546, 0.026], [2.24, 9.71, 7.29], [0.688, 6.976, 8.581], [0.04, 3.691, 2.581], [6.906, 4.41, 5.069], [1.6, 2.943, 0.174], [4.55, 3.627, 3.86], [1.622, 8.843, 9.727], [2.222, 2.798, 4.172], [7.324, 4.716, 7.602], [7.213, 7.504, 1.87], [5.261, 7.985, 6.504], [3.561, 4.835, 10.5], [5.144, 9.633, 8.945], [0.157, 9.717, 2.972], [4.163, 0.827, 3.281], [1.878, 7.977, 4.037], [1.927, 1.273, 6.756], [5.095, 9.223, 2.106], [0.351, 10.559, 0.44], [4.582, 2.647, 6.079], [2.617, 9.66, 2.248], [1.156, 0.823, 9.174], [9.777, 9.124, 8.361], [5.651, 0.366, 10.84], [11.006, 2.561, 7.45], [8.684, 2.535, 8.828], [4.998, 8.118, 0.064], [8.876, 3.101, 6.112], [6.949, 7.586, 4.518], [4.002, 0.324, 5.92], [7.713, 1.912, 0.081], [2.497, 4.853, 1.968], [6.796, 0.523, 2.854], [2.094, 3.338, 8.695], [2.544, 7.369, 0.561], [2.423, 7.18, 6.488], [7.786, 11.011, 9.258], [10.492, 7.565, 10.82], [2.83, 5.588, 4.626], [9.019, 5.783, 5.962], [0.315, 6.165, 5.105], [7.507, 9.368, 6.485], [3.285, 10.446, 10.728], [10.734, 1.729, 4.851], [9.98, 8.319, 5.749], [6.62, 1.319, 7.074]], "Si": [[0.054, 10.974, 1.931], [7.265, 0.403, 10.734], [7.993, 7.795, 3.284], [6.379, 8.704, 5.573], [5.656, 7.731, 1.545], [1.794, 6.74, 5.02], [4.573, 10.906, 9.74], [2.2, 4.016, 10.188], [7.477, 5.58, 8.965], [8.459, 3.145, 10.343], [10.052, 2.03, 6.277], [2.481, 10.873, 6.242], [9.884, 6.837, 5.115], [8.052, 4.511, 6.168], [1.668, 9.487, 3.516], [1.335, 1.989, 8.11]]}}, "run_times": ["melt and quench on the learned potential PET-MAD-S 1.6 (with VASP's single points, to correct its pressure), 6 runs (97 to 102 atoms): 6,846 to 8,153 s each on 4 vCPUs (AMD EPYC).", "r²SCAN+rVV10 relaxation in VASP, 6 runs (97 to 102 atoms): 426 to 1,201 s each on 16 vCPUs (AMD EPYC, Intel Xeon).", "r²SCAN response to a field in VASP, 4 runs (99 to 102 atoms): 1,570 to 2,374 s each on 16 vCPUs (AMD EPYC).", "r²SCAN+rVV10 force constants in VASP, 4 runs (99 to 102 atoms): 1,081 to 1,511 s each on 16 vCPUs (AMD EPYC, Intel Xeon).", "r²SCAN+rVV10 elastic constants in VASP, 6 runs (97 to 102 atoms): 1,510 to 2,829 s each on 16 vCPUs (AMD EPYC, Intel Xeon).", "HSE06 levels in VASP, 4 runs (99 to 102 atoms): 152 to 288 s each on 16 vCPUs (AMD EPYC).", "r²SCAN optical spectrum in VASP, 4 runs (99 to 102 atoms): 500 to 932 s each on 16 vCPUs (AMD EPYC).", "r²SCAN response to a field in VASP (again, by damped steps, as the Born charges had missed their sum rule) (102 atoms): 2,623 s on 16 vCPUs (AMD EPYC)."]}